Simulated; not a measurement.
{"material": "amorphous Al₆₉B₁₆Si₁₅ oxide", "family": "silicate glasses and oxynitrides", "design": {"base": "Al", "second": "B", "second_percent": 16, "third": "Si", "third_percent": 15, "fourth": null, "fourth_percent": 0, "nitrogen": 0}, "nominal_atomic_percent": {"Al": 26.8, "B": 6.21, "O": 61.17, "Si": 5.83}, "method": "One cell of this glass, which learned potentials quenched from the melt and DFT then relaxed. One cell's values scatter about the glass's. Springs kept the hot anions from pairing. So fast a quench leaves more disorder than a real glass has, and the composition may really crystallise or unmix. VASP then calculated the cells in r²SCAN+rVV10 at one k-point, without spin. A cell counts as relaxed if no force is over 0.15 eV/Å. A learned potential proposes how the ions follow a strain or a field, and directions in which it slides are pinned. That can leave one cell's modulus a fifth too high. The moduli are Voigt's averages, an upper bound. Neighbours are counted within 1.32 times the cation's usual distance to its three nearest anions, and their means are over the cations. The mean bond length averages each kind of bond's median. The formation energy is from the elements' crystals and molecules, whose runs had their own cutoff and k-meshes, with no correction. The electrons' responses are plain r²SCAN's. The spectrum is of independent electrons on a finer mesh, with the empty bands raised by HSE06's shift. Tauc's line is fitted where α is 30,000 to 200,000 per cm, and no gap is given where it ends well below the cells' lowest transitions. The index is at 633 nm, from ε∞ in a finite field, with that spectrum's dispersion.", "check_against_measurements": {"summary": "Against measurements on dense films and bulk glasses of oxides and oxynitrides, this method's mean error, and its root-mean-square error in a change, were: density 1% low and 5% (45 cases); Young's modulus 18% low and 21% (29 cases); index 1% high and 3% (34 cases); dielectric constant κ 3% low and 37% (76 cases); Tauc gap 13% low and 23% (31 cases, and 1 with no value). Over amorphous materials of all sorts, they were 1% high and 2% for 50 bond lengths, and 1% high and 13% for 53 coordination numbers. No formation energy or thermal conductivity was compared.", "properties": {"density": {"bar": "met", "least_change_taken_as_resolved": "12%"}, "Young's modulus": {"bar": "missed, with an error in a change of 21% (23% among films), against a bar of 11% and 64% for predicting no change", "least_change_taken_as_resolved": "26%"}, "refractive index": {"bar": "missed, with an error in a change of 4.1% among films, against a bar of 3.5% and 19% for predicting no change", "least_change_taken_as_resolved": "7%"}, "dielectric constant κ": {"bar": "missed, with an error in a change of 37% (45% among films), against a bar of 15% and 90% for predicting no change", "least_change_taken_as_resolved": "45%"}, "Tauc gap": {"bar": "missed, with an error in a change of 23%, against a bar of 9% and 39% for predicting no change", "least_change_taken_as_resolved": "26%"}, "mean bond length": {"bar": "missed, with an error in a change of 2.7% among films, against a bar of 2% and 22% for predicting no change", "least_change_taken_as_resolved": "4%"}, "mean coordination number": {"bar": "missed, with an error in a change of 13% (15% among films), against a bar of 10% and 69% for predicting no change", "least_change_taken_as_resolved": "17%"}}}, "atoms_in_the_cell": {"Al": 26, "B": 6, "O": 60, "Si": 6}, "density_g_per_cm3": 2.635, "youngs_modulus_gpa": 110.628, "mean_coordination": 4.132, "mean_bond_length_angstrom": 1.722, "formation_energy_ev_per_atom": -3.049, "static_dielectric_constant": 6.158, "refractive_index": 1.573, "tauc_gap_ev": 6.064, "bulk_modulus_gpa": 84.3, "shear_modulus_gpa": 43.171, "electronic_dielectric_constant": 2.444, "hse06_gap_between_levels_at_gamma_ev": 5.44, "failures": [], "structure_from_the_learned_potential": {"cubic_cell_side_angstrom": 10.623, "positions_angstrom": {"Al": [[4.012, 3.065, 9.784], [7.62, 8.708, 5.402], [0.091, 3.458, 2.297], [5.902, 0.484, 0.052], [6.11, 4.537, 10.421], [1.649, 5.009, 10.555], [9.479, 5.16, 9.379], [9.633, 9.059, 2.951], [6.703, 9.038, 2.353], [4.248, 7.121, 6.757], [1.823, 8.694, 10.11], [1.193, 6.429, 2.391], [3.439, 0.027, 10.032], [2.926, 9.608, 7.093], [1.754, 3.697, 8.088], [6.692, 2.199, 8.314], [6.005, 3.404, 5.104], [8.352, 2.354, 0.339], [0.458, 2.294, 6.005], [2.231, 7.605, 4.611], [7.742, 7.726, 10.143], [5.048, 6.803, 3.783], [3.448, 9.107, 2.349], [9.786, 2.053, 8.825], [8.805, 6.546, 1.695], [5.894, 9.612, 7.87]], "B": [[6.759, 5.956, 5.219], [8.336, 2.431, 6.541], [2.455, 6.374, 8.651], [1.746, 2.062, 0.47], [3.982, 5.303, 1.457], [6.143, 6.734, 8.624]], "O": [[6.511, 6.118, 9.826], [9.009, 6.373, 10.571], [4.5, 8.819, 7.062], [1.084, 2.253, 1.621], [6.963, 9.792, 6.514], [6.869, 3.071, 3.629], [1.943, 0.921, 10.45], [3.324, 2.699, 8.097], [10.185, 7.376, 2.426], [2.501, 9.629, 8.782], [9.373, 2.587, 5.746], [4.786, 5.726, 2.425], [0.299, 9.485, 3.947], [6.489, 7.283, 4.912], [8.207, 5.278, 2.722], [5.17, 9.992, 9.506], [5.45, 1.134, 7.664], [5.064, 8.403, 2.891], [5.704, 3.494, 9.088], [1.859, 6.939, 9.78], [4.422, 1.5, 10.553], [7.063, 3.655, 0.973], [4.536, 2.704, 5.666], [2.263, 3.253, 10.445], [7.888, 5.474, 5.726], [7.472, 7.742, 1.36], [7.069, 2.966, 6.495], [5.723, 5.162, 4.848], [7.126, 1.51, 9.987], [8.799, 6.019, 8.057], [2.654, 5.653, 1.336], [9.038, 2.85, 1.986], [6.659, 8.003, 8.644], [5.404, 6.196, 7.65], [1.441, 6.027, 4.219], [1.514, 3.852, 6.192], [2.031, 9.073, 5.613], [8.984, 7.849, 6.051], [0.517, 4.682, 9.154], [3.812, 6.991, 5.056], [6.244, 10.481, 1.582], [2.833, 5.065, 8.851], [1.097, 1.061, 5.062], [9.29, 10.157, 1.677], [9.651, 1.079, 10.288], [3.154, 0.603, 6.588], [10.419, 5.656, 6.075], [7.964, 9.07, 3.685], [3.118, 9.267, 0.623], [8.962, 3.46, 9.668], [8.421, 1.715, 7.755], [0.562, 2.285, 7.837], [4.476, 4.47, 0.439], [8.373, 9.355, 9.941], [0.384, 5.034, 1.428], [2.315, 7.798, 2.845], [0.268, 3.792, 3.993], [2.82, 10.335, 3.427], [2.635, 7.006, 7.477], [0.254, 9.175, 10.472]], "Si": [[9.034, 6.337, 6.514], [9.581, 10.062, 0.11], [4.131, 1.798, 6.919], [7.712, 3.774, 2.501], [0.746, 4.834, 5.103], [1.573, 10.31, 4.442]]}}, "structure_relaxed_by_dft": {"cubic_cell_side_angstrom": 10.61, "positions_angstrom": {"Al": [[4.005, 3.066, 9.772], [7.613, 8.705, 5.402], [0.089, 3.454, 2.292], [5.886, 0.491, 0.06], [6.105, 4.531, 10.408], [1.648, 5.005, 10.541], [9.468, 5.155, 9.375], [9.617, 9.052, 2.956], [6.688, 9.029, 2.361], [4.241, 7.115, 6.739], [1.827, 8.68, 10.113], [1.187, 6.428, 2.378], [3.433, 0.029, 10.01], [2.916, 9.588, 7.086], [1.758, 3.694, 8.09], [6.682, 2.194, 8.304], [5.987, 3.393, 5.092], [8.346, 2.34, 0.343], [0.468, 2.297, 6.001], [2.224, 7.599, 4.593], [7.715, 7.708, 10.135], [5.047, 6.784, 3.784], [3.456, 9.096, 2.347], [9.787, 2.043, 8.819], [8.781, 6.539, 1.701], [5.887, 9.604, 7.862]], "B": [[6.761, 5.946, 5.214], [8.326, 2.438, 6.53], [2.461, 6.371, 8.646], [1.736, 2.054, 0.451], [3.983, 5.295, 1.458], [6.129, 6.724, 8.601]], "O": [[6.49, 6.115, 9.817], [8.98, 6.359, 10.567], [4.497, 8.813, 7.045], [1.072, 2.249, 1.604], [6.971, 9.796, 6.522], [6.85, 3.044, 3.621], [1.934, 0.914, 10.413], [3.327, 2.702, 8.087], [10.162, 7.368, 2.429], [2.497, 9.603, 8.773], [9.371, 2.599, 5.743], [4.8, 5.721, 2.415], [0.312, 9.477, 3.929], [6.484, 7.28, 4.919], [8.187, 5.271, 2.728], [5.161, 9.989, 9.491], [5.438, 1.132, 7.651], [5.056, 8.387, 2.893], [5.703, 3.493, 9.073], [1.869, 6.925, 9.788], [4.408, 1.505, 10.542], [7.057, 3.649, 0.972], [4.516, 2.7, 5.651], [2.246, 3.251, 10.408], [7.896, 5.464, 5.71], [7.447, 7.731, 1.365], [7.052, 2.966, 6.481], [5.722, 5.152, 4.833], [7.114, 1.507, 9.978], [8.775, 5.999, 8.05], [2.648, 5.63, 1.349], [9.025, 2.842, 1.991], [6.637, 7.998, 8.633], [5.404, 6.183, 7.614], [1.43, 6.029, 4.206], [1.524, 3.851, 6.189], [2.029, 9.062, 5.603], [8.977, 7.842, 6.046], [0.52, 4.695, 9.126], [3.801, 6.982, 5.042], [6.222, 10.468, 1.587], [2.841, 5.061, 8.844], [1.096, 1.072, 5.04], [9.269, 10.149, 1.681], [9.638, 1.066, 10.274], [3.131, 0.6, 6.591], [10.423, 5.649, 6.083], [7.952, 9.062, 3.684], [3.125, 9.264, 0.623], [8.977, 3.451, 9.676], [8.412, 1.733, 7.753], [0.572, 2.28, 7.83], [4.47, 4.456, 0.436], [8.361, 9.328, 9.928], [0.375, 5.027, 1.415], [2.314, 7.792, 2.828], [0.272, 3.791, 3.985], [2.839, 10.328, 3.424], [2.633, 7.009, 7.472], [0.256, 9.149, 10.475]], "Si": [[9.032, 6.327, 6.511], [9.568, 10.04, 0.114], [4.117, 1.794, 6.91], [7.697, 3.764, 2.504], [0.754, 4.832, 5.097], [1.582, 10.307, 4.431]]}}, "run_times": ["melt and quench on the learned potential PET-MAD-S 1.6 (with VASP's single points, to correct its pressure), 6 runs (98 to 103 atoms): 3,797 to 9,754 s each on 4 vCPUs (AMD EPYC).", "r²SCAN+rVV10 relaxation in VASP, 6 runs (98 to 103 atoms): 227 to 373 s each on 16 vCPUs (AMD EPYC, Intel Xeon).", "r²SCAN response to a field in VASP, 4 runs (98 to 103 atoms): 552 to 827 s each on 16 vCPUs (AMD EPYC, Intel Xeon).", "r²SCAN+rVV10 force constants in VASP, 4 runs (98 to 103 atoms): 405 to 591 s each on 16 vCPUs (AMD EPYC).", "r²SCAN+rVV10 elastic constants in VASP, 6 runs (98 to 103 atoms): 530 to 766 s each on 16 vCPUs (AMD EPYC, Intel Xeon).", "HSE06 levels in VASP, 4 runs (98 to 103 atoms): 74 to 150 s each on 16 vCPUs (AMD EPYC, Intel Xeon).", "r²SCAN optical spectrum in VASP, 4 runs (98 to 103 atoms): 278 to 760 s each on 16 vCPUs (AMD EPYC, Intel Xeon)."]}